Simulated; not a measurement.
{"material": "amorphous SiO₂/largely crystalline HfO₂ with an oxide layer of 50% Al and 50% Mg", "family": "dipole layers between amorphous silica and largely crystalline hafnia", "design": {"dopant": "Al", "codopant": "Mg", "share": 50}, "added_cations_1e14_per_cm2": {"Al": 3.63, "Mg": 3.63}, "method": "Learned potentials made this structure. NEP89 quenched the two films, and PET-MAD relaxed them, and then, with every mass set to 25 u, melted the middle of the stack at 5000 K, held it at 3200 K for 4.5 ps, cooled it to 1400 K in 9 ps and then to 100 K, and relaxed it. r²SCAN at 500 eV (PAW, Γ point, dipole correction) then relaxed it for up to 12 steps, towards 0.12 eV/Å. Atoms tagged 0 stayed where the potentials put them, and those tagged 2 moved as one body. The undoped stacks' and crystalline oxides' values were calculated beforehand in the DFT code, with the same PAW files. A threshold shift is the vacuum step of a blank, which is the same stack with a layer of HfO₂, less this stack's.", "check_against_measurements": "This method missed its check: for six elements, differences between mean shifts were 0.32 V off, where 0.25 was allowed and predicting no change gives 0.44. That supports a large change's direction, and not its size. The other quantities are unchecked. Measured with Al alone, in other stacks: +40 mV for each 10¹⁴/cm² (Suarez-Segovia et al., IEEE Electron Device Letters), and +0.12 V for 0.56 nm of its oxide (Zheng et al., IEEE Transactions on Electron Devices, 2022).", "limits": "There is no silicon channel, gate metal or fixed charge, and the layer was put at the interface by hand. The potentials have no explicit long-range electrostatics. PET-MAD's energies favour large dipoles more than r²SCAN's do, so it probably exaggerates differences between layers. The slab's free faces can set its gap. The melt's height is fixed by an assumed volume for each oxide, which the added thickness mostly repeats.", "note": "This is one small glass. Its step scatters from glass to glass by 0.6 to 1.2 V, depending on the layer, so only the mean of many is a prediction. A state's shares are as the DFT code divides it among the atoms, and another division would give other shares.", "zero_of_the_shifts": "The blank only adds HfO₂ to HfO₂, which should shift nothing, yet its vacuum step lies 0.26 ± 0.05 V from that of the stack with no layer, for an unknown cause. So the zero of these shifts is unsure by about that much, and those from the blank were mostly more negative than the measured ones.", "threshold_shift_of_all_cells_V": {"mean": -0.264, "standard_error": 0.083, "cells": 128, "mean_from_the_stack_with_no_layer": 0.0}, "r2SCAN": {"vacuum_step_hafnia_less_silica_eV": -0.229, "slab_gap_eV": 3.962, "highest_filled_state_shares": {"O": 0.95, "Si": 0.0, "Hf": 0.05, "Al": 0.0, "Mg": 0.0}, "lowest_empty_state_shares": {"O": 0.55, "Si": 0.06, "Hf": 0.34, "Al": 0.03, "Mg": 0.03}, "threshold_shift_V": -1.296, "largest_force_left_eV_per_angstrom": 0.104, "dopants": {"Al": {"effective_coordination_number": 4.16, "oxygen_bond_angstrom": 1.799, "share_of_its_oxygens_on_Si": 0.6, "share_of_its_oxygens_on_Hf": 0.4}, "Mg": {"effective_coordination_number": 4.26, "oxygen_bond_angstrom": 2.009, "share_of_its_oxygens_on_Si": 0.33, "share_of_its_oxygens_on_Hf": 0.94}}, "Si_O_Si_bridges": 40, "oxygens_on_one_Si": 16, "O_O_bonds": 0}, "structure_from_the_learned_potentials": {"cell_angstrom": [10.5, 10.5, 28.0], "elements": "O Si Si O O O Si O O O O Si O Si Si O Si Si O O O Si Si O O O O O O O O O Si O O O Si Si O O O Si O O O O Si O Si O Si O O O O Si O O Si Si O O Si Si O O Si O Si O O O Hf O O Hf O O Hf O O O Hf Hf Hf O O Hf O O Hf O O Hf O O O Hf O O O O O O Hf Hf O O O O O O O O O O O Hf Hf O O O O O O Hf Hf O O Hf O O Hf Hf Hf O O O O Hf O Hf Hf Hf O Al O Al Mg O O O Mg O O O Al Al Mg O Mg O", "tags": "110111100111101011111011101101111001010000000011000001100111110010010000122122112221122122111222111111122111211212221221112122122211222221111221111111111111111111", "positions_angstrom": [[1.732, 2.889, 9.627], [2.016, 8.36, 9.321], [0.545, 3.571, 8.732], [0.539, 2.918, 11.942], [10.066, 4.28, 9.806], [8.34, 2.841, 11.78], [5.579, 5.621, 14.993], [4.433, 6.752, 5.145], [5.133, 9.379, 5.641], [8.7, 9.474, 10.503], [4.852, 5.48, 9.376], [9.635, 5.611, 10.569], [5.74, 5.795, 16.643], [8.955, 9.348, 6.782], [7.443, 1.501, 16.448], [5.259, 4.156, 5.201], [0.863, 7.462, 12.005], [7.313, 9.269, 11.351], [2.142, 7.191, 12.974], [4.791, 0.906, 10.234], [8.389, 5.393, 11.653], [8.358, 6.497, 8.035], [3.595, 0.025, 10.9], [6.013, 4.057, 12.162], [3.059, 3.652, 12.053], [4.256, 7.725, 7.582], [9.037, 6.654, 9.496], [0.459, 5.999, 11.375], [6.817, 6.023, 7.959], [1.886, 4.795, 15.414], [10.042, 7.924, 12.803], [7.141, 7.995, 12.376], [5.945, 0.186, 9.334], [9.848, 2.943, 7.758], [9.446, 10.3, 7.996], [4.895, 1.764, 13.399], [4.066, 5.213, 5.579], [2.053, 2.705, 11.214], [5.896, 3.523, 7.611], [5.955, 1.586, 5.686], [10.474, 4.151, 5.468], [6.244, 3.152, 6.066], [1.408, 8.662, 7.819], [2.59, 8.597, 5.578], [10.284, 9.016, 5.856], [8.441, 7.936, 7.356], [7.373, 4.076, 11.386], [9.864, 1.309, 10.177], [6.064, 0.06, 6.3], [7.864, 3.404, 5.879], [1.165, 8.214, 6.286], [2.559, 4.74, 5.132], [1.379, 4.453, 7.635], [7.404, 0.912, 9.307], [2.498, 1.145, 11.432], [1.242, 4.994, 6.083], [0.971, 6.608, 6.114], [2.614, 6.83, 9.262], [9.667, 1.935, 11.66], [8.878, 0.223, 9.457], [6.175, 9.24, 10.116], [7.114, 4.118, 9.791], [9.262, 3.897, 6.543], [3.867, 6.323, 8.372], [3.093, 9.524, 9.732], [5.434, 0.229, 7.799], [4.122, 8.143, 5.984], [1.081, 8.375, 10.658], [6.134, 4.733, 8.673], [9.126, 5.378, 7.185], [7.634, 10.082, 6.142], [3.843, 5.244, 7.178], [0.895, 3.753, 13.985], [5.505, 7.679, 21.052], [5.504, 10.402, 20.858], [4.781, 9.756, 16.393], [9.004, 7.678, 21.05], [7.256, 5.193, 22.813], [10.242, 8.838, 16.273], [1.838, 2.049, 17.258], [9.007, 10.402, 20.859], [0.254, 2.752, 22.863], [9.004, 3.9, 22.44], [8.977, 10.475, 18.802], [7.558, 7.259, 17.283], [3.754, 5.193, 22.813], [9.003, 2.428, 21.05], [1.686, 4.235, 17.618], [3.754, 8.001, 22.865], [7.254, 2.751, 22.868], [8.472, 4.357, 18.574], [8.963, 8.545, 18.008], [0.947, 7.62, 15.424], [9.006, 9.149, 22.442], [0.255, 8.001, 22.865], [0.255, 10.444, 22.816], [6.972, 0.091, 12.205], [8.623, 6.816, 13.645], [3.542, 9.774, 18.032], [5.916, 1.071, 16.847], [6.503, 3.69, 18.786], [1.051, 9.324, 17.806], [10.426, 3.931, 18.505], [0.254, 5.194, 22.813], [2.005, 3.899, 22.44], [2.567, 6.721, 14.896], [1.542, 6.229, 17.813], [7.24, 6.241, 19.056], [7.254, 10.442, 22.816], [7.626, 1.368, 14.74], [4.668, 4.359, 14.544], [9.006, 5.153, 20.856], [3.578, 4.197, 18.209], [2.005, 10.402, 20.858], [5.505, 5.153, 20.857], [5.505, 2.428, 21.053], [8.613, 0.438, 16.842], [5.505, 3.9, 22.44], [7.254, 6.564, 21.34], [3.952, 6.791, 19.196], [7.408, 1.077, 19.224], [2.127, 2.081, 14.021], [2.005, 2.427, 21.05], [6.131, 8.557, 17.155], [3.755, 2.752, 22.866], [3.754, 1.313, 21.341], [5.201, 5.203, 18.616], [7.255, 8.001, 22.867], [2.004, 5.153, 20.857], [2.005, 9.149, 22.441], [10.054, 2.727, 14.936], [3.766, 1.503, 19.295], [0.254, 6.563, 21.339], [5.506, 9.149, 22.442], [0.253, 1.313, 21.34], [2.004, 7.679, 21.049], [3.754, 10.443, 22.816], [8.674, 5.505, 17.0], [0.139, 0.994, 19.227], [2.127, 0.635, 18.656], [8.589, 7.808, 15.405], [7.254, 1.313, 21.342], [3.754, 6.564, 21.339], [2.634, 7.843, 18.098], [5.734, 9.803, 14.555], [4.614, 3.5, 13.018], [4.744, 6.87, 14.287], [3.382, 0.795, 13.602], [5.273, 8.445, 13.25], [3.495, 7.83, 16.322], [9.848, 5.209, 14.037], [9.67, 0.869, 12.816], [8.623, 4.295, 15.426], [7.139, 5.537, 14.474], [3.238, 10.499, 15.16], [3.909, 9.89, 12.38], [6.319, 0.689, 13.677], [9.443, 1.102, 14.507], [1.661, 1.056, 15.627], [0.074, 10.472, 15.21], [5.614, 1.882, 18.787], [7.948, 2.994, 16.787]]}, "structure_after_r2SCAN": {"cell_angstrom": [10.5, 10.5, 28.0], "elements": "O Si Si O O O Si O O O O Si O Si Si O Si Si O O O Si Si O O O O O O O O O Si O O O Si Si O O O Si O O O O Si O Si O Si O O O O Si O O Si Si O O Si Si O O Si O Si O O O Hf O O Hf O O Hf O O O Hf Hf Hf O O Hf O O Hf O O Hf O O O Hf O O O O O O Hf Hf O O O O O O O O O O O Hf Hf O O O O O O Hf Hf O O Hf O O Hf Hf Hf O O O O Hf O Hf Hf Hf O Al O Al Mg O O O Mg O O O Al Al Mg O Mg O", "tags": "110111100111101011111011101101111001010000000011000001100111110010010000122122112221122122111222111111122111211212221221112122122211222221111221111111111111111111", "positions_angstrom": [[1.682, 2.806, 9.597], [2.002, 8.357, 9.306], [0.545, 3.571, 8.732], [0.454, 2.892, 11.893], [10.07, 4.285, 9.793], [8.286, 2.834, 11.75], [5.456, 5.645, 14.85], [4.433, 6.752, 5.145], [5.133, 9.379, 5.641], [8.623, 9.389, 10.437], [4.853, 5.483, 9.372], [9.616, 5.603, 10.558], [5.584, 5.919, 16.481], [8.955, 9.348, 6.782], [7.1, 1.758, 16.227], [5.259, 4.156, 5.201], [0.794, 7.492, 11.958], [7.232, 9.246, 11.287], [2.073, 7.259, 12.915], [4.749, 0.934, 10.188], [8.347, 5.389, 11.609], [8.358, 6.497, 8.035], [3.561, 0.023, 10.828], [5.952, 4.076, 12.085], [3.02, 3.676, 11.903], [4.256, 7.725, 7.582], [9.039, 6.658, 9.487], [0.436, 6.002, 11.363], [6.817, 6.023, 7.959], [1.765, 4.785, 15.274], [9.931, 7.957, 12.674], [7.023, 7.98, 12.296], [5.923, 0.202, 9.329], [9.848, 2.943, 7.758], [9.446, 10.3, 7.996], [4.733, 1.769, 13.208], [4.066, 5.213, 5.579], [1.975, 2.691, 11.195], [5.896, 3.523, 7.611], [5.955, 1.586, 5.686], [10.474, 4.151, 5.468], [6.244, 3.152, 6.066], [1.408, 8.662, 7.819], [2.59, 8.597, 5.578], [10.284, 9.016, 5.856], [8.441, 7.936, 7.356], [7.337, 4.072, 11.357], [9.818, 1.209, 10.267], [6.064, 0.06, 6.3], [7.864, 3.404, 5.879], [1.165, 8.214, 6.286], [2.559, 4.74, 5.132], [1.379, 4.453, 7.635], [7.392, 0.901, 9.296], [2.455, 1.124, 11.439], [1.242, 4.994, 6.083], [0.971, 6.608, 6.114], [2.616, 6.833, 9.26], [9.58, 1.882, 11.728], [8.85, 0.179, 9.463], [6.098, 9.232, 10.053], [7.128, 4.101, 9.755], [9.262, 3.897, 6.543], [3.867, 6.323, 8.372], [3.057, 9.551, 9.65], [5.434, 0.229, 7.799], [4.122, 8.143, 5.984], [1.036, 8.392, 10.605], [6.134, 4.733, 8.673], [9.126, 5.378, 7.185], [7.634, 10.082, 6.142], [3.843, 5.244, 7.178], [0.686, 3.765, 13.929], [5.204, 7.831, 20.818], [5.203, 10.554, 20.624], [4.579, 9.89, 16.215], [8.704, 7.83, 20.816], [6.956, 5.344, 22.579], [10.101, 8.831, 16.155], [1.621, 2.13, 17.071], [8.706, 10.554, 20.624], [-0.047, 2.904, 22.629], [8.704, 4.052, 22.206], [8.663, 10.664, 18.556], [7.323, 7.403, 17.098], [3.453, 5.345, 22.579], [8.702, 2.58, 20.816], [1.527, 4.274, 17.441], [3.453, 8.153, 22.631], [6.953, 2.903, 22.634], [8.268, 4.522, 18.444], [8.695, 8.746, 17.802], [0.769, 7.653, 15.223], [8.705, 9.301, 22.208], [-0.046, 8.153, 22.63], [-0.046, 10.595, 22.581], [6.924, 0.097, 12.1], [8.5, 6.877, 13.535], [3.304, 9.895, 17.817], [5.609, 1.268, 16.646], [6.317, 3.847, 18.678], [0.839, 9.304, 17.731], [10.23, 4.083, 18.313], [-0.047, 5.345, 22.579], [1.704, 4.051, 22.205], [2.424, 6.744, 14.84], [1.476, 6.299, 17.437], [6.981, 6.42, 18.871], [6.954, 10.594, 22.581], [7.333, 1.61, 14.548], [4.62, 4.318, 14.463], [8.705, 5.304, 20.621], [3.427, 4.25, 18.04], [1.704, 10.554, 20.624], [5.204, 5.305, 20.623], [5.204, 2.58, 20.818], [8.371, 0.746, 16.537], [5.204, 4.051, 22.206], [6.953, 6.716, 21.105], [3.72, 6.892, 18.994], [7.096, 1.236, 18.97], [1.982, 2.151, 13.874], [1.704, 2.579, 20.816], [5.919, 8.725, 17.028], [3.454, 2.904, 22.632], [3.453, 1.464, 21.107], [5.003, 5.335, 18.446], [6.954, 8.153, 22.633], [1.703, 5.305, 20.622], [1.704, 9.301, 22.206], [9.897, 2.795, 14.982], [3.462, 1.618, 19.073], [-0.047, 6.715, 21.105], [5.205, 9.301, 22.208], [-0.048, 1.465, 21.106], [1.703, 7.831, 20.814], [3.454, 10.595, 22.582], [8.509, 5.682, 16.883], [-0.156, 1.117, 18.977], [1.849, 0.695, 18.469], [8.407, 7.919, 15.255], [6.953, 1.465, 21.107], [3.453, 6.716, 21.105], [2.46, 7.946, 17.891], [5.614, 9.849, 14.418], [4.529, 3.52, 12.91], [4.587, 6.842, 14.13], [3.199, 0.844, 13.401], [5.114, 8.444, 13.154], [3.365, 7.958, 16.125], [9.716, 5.263, 13.946], [9.539, 0.933, 12.977], [8.479, 4.43, 15.335], [7.018, 5.608, 14.344], [3.046, 10.532, 14.939], [3.853, 9.85, 12.272], [6.164, 0.732, 13.509], [9.182, 1.158, 14.7], [1.517, 1.115, 15.45], [-0.076, 10.514, 15.239], [5.294, 2.096, 18.589], [7.614, 3.226, 16.613]]}, "run_times": ["melt and quench of 2 cells with the learned potential PET-MAD, 64 runs (162 atoms): 2,383 to 5,736 s each on 4 vCPUs (AMD EPYC, Intel Xeon).", "r²SCAN relaxation, 128 runs (162 atoms): 90 to 1,083 s each on 16 vCPUs (AMD EPYC, Intel Xeon).", "HSE06 single point, 4 runs (162 atoms): 473 to 665 s each on 16 vCPUs (AMD EPYC, Intel Xeon)."]}